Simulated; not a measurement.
{"formula": "Na3Pb2NbS6", "space_group": "C2/m", "property": "band gap", "method": {"name": "HSE06, without phonons or spin–orbit coupling, but for the values that name the coupling", "program": "dft", "known_error": "In our tests on 150 semiconductors to which it gave 1 to 4 eV, HSE06 missed the measured gap by 0.3 eV on average, and was up to about 1 eV too narrow in ionic ones."}, "notes": ["The change that spin–orbit coupling makes to the gap is from HSE06 made self-consistent with it.", "In our tests on 16 gaps under 4 eV, HSE06 with the coupling was 0.2 eV narrower than measured on average, and it can be 1 eV narrower in an ionic crystal.", "Coordinates of k are in the reciprocal axes of the conventional cell."], "structure": {"cell": {"a": 7.012, "b": 12.143, "c": 6.876, "beta": 110.35}, "sites": [["Na", "2a", 0, 0, 0], ["Na", "4g", 0, 0.3295, 0], ["Pb", "4h", 0, 0.1661, 0.5], ["Nb", "2d", 0, 0.5, 0.5], ["S", "4i", 0.2862, 0, 0.7221], ["S", "8j", 0.2218, 0.3542, 0.7277]], "relaxed_in": "r²SCAN", "starting_structure": "a calculated one from the Alexandria database"}, "values": {"band_gap_eV": 1.14, "gap_type": "indirect", "valence_top_at": "zone-boundary point k = (0, 1, 0)", "conduction_bottom_at": "zone-boundary point k = (0, 1, 0.5)", "least_direct_gap_eV": 1.18, "least_direct_gap_at": "zone-boundary point k = (0, 1, 0)", "band_gap_with_spin_orbit_eV": 1.08, "least_direct_gap_with_spin_orbit_eV": 1.12}, "ground_state": {"method": "r²SCAN", "program": "dft", "energy_above_hull_meV_per_atom": 18, "band_gap_eV": 0.79, "band_gap_with_spin_orbit_eV": 0.74, "magnetic_order": "none"}, "run_times": {"this_property": ["HSE06 single point, 2 runs (12 atoms, 4×4×4 k-mesh): 20 to 26 s each on 16 vCPUs (Intel Xeon).", "HSE06 single point with band energies (12 atoms, 20 k-points, bands at 1 k-point): 15 s on 16 vCPUs (Intel Xeon).", "HSE06+SOC single point with band energies (12 atoms, 20 k-points, bands at 1 k-point): 1.8 min on 16 vCPUs (Intel Xeon).", "Together these used 45 vCPU-minutes."]}}